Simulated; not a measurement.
{"formula": "PbCu2O2", "space_group": "C2/c", "property": "a U for most anions' p and metals' d shells, and the gap", "method": {"name": "ACBN0, starting from the crystal as relaxed in r²SCAN", "program": "Octopus 16.4; Quantum ESPRESSO 7.5", "run_in": "PBEsol+U by ACBN0", "as_run": ["Octopus calculated a U, less its J, for each shell below, from its own orbitals and occupations by ACBN0, self-consistently in PBEsol, without spin or spin–orbit coupling and with no atom moved."], "by_quantity": ["band gap: PBEsol with ACBN0's U's"], "in_general": "ACBN0 gives most anions' p shells and most metals' filled or filling d shells a U, from their Hartree–Fock energy, self-consistently in PBEsol without spin–orbit coupling. Its orbitals aren't orthogonalised, which can change gaps by 1 eV. A magnet starts from its ground state's order, and its orbitals' states aren't searched. On 67 crystals, four magnetic, our tests missed measured gaps by 0.5 eV on average, and by up to 2.4. Octopus calculates the U's and the bands, and Quantum ESPRESSO checks the gap with the same U's. Our own scripts read the gaps from them."}, "notes": ["Octopus calculated a U, less its J, for each shell below, from its own orbitals and occupations by ACBN0, self-consistently in PBEsol, without spin or spin–orbit coupling and with no atom moved.", "The band edges were sought on the k-mesh, and at the ground state's own edges and nearest valleys."], "structure": {"cell": {"a": 8.125, "b": 8.349, "c": 6.013, "beta": 132.51}, "sites": [["Pb", "4e", 0, 0.3769, 0.25], ["Cu", "4a", 0, 0, 0], ["Cu", "4c", 0.25, 0.25, 0], ["O", "8f", 0.1709, 0.1803, 0.2074]], "relaxed_in": "r²SCAN", "starting_structure": "a measured one from the Crystallography Open Database"}, "values": {"band_gap_by_ACBN0_in_eV": 1.4, "mean_U_of_the_most_electronegative_anion's_p_shell_by_ACBN0_in_eV": 2.4}, "notes_on_the_results": {"notes": ["Hubbard U: Cu1 3d 7.65, Cu2 3d 7.69, Pb 5d 14.19 and O 2p 2.39 eV. No other shell gets one. A state counts towards a U by its share on that shell, so the U is smaller, often by half, where the shell's band mixes with another.", "Band gap: those U's give 1.40 eV (Quantum ESPRESSO, which checks it, gives 1.42 eV). It is indirect, and the least direct one is 1.83 eV. In plain PBEsol, on the same structure, the gap is 0.58 eV."]}, "run_times": {"this_calculation": ["Octopus, PBEsol ACBN0 self-consistent DFT+U ground state with a second run without U (10 atoms, 4×4×4 k-mesh, 34×34×36 real-space grid): 23 min on 16 vCPUs (AMD EPYC)."]}}